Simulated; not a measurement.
{"material": "amorphous Tb₂Zr₂O₇ on GaN", "family": "amorphous insulators on GaN and silicon carbide", "design": {"channel": "GaN", "host": "Zr", "guest": "Tb", "share": 0.5, "nitrogen": 0}, "what": "one cell of amorphous Tb₂Zr₂O₇", "formula": "Tb18Zr18O63", "method": "Quenched from the melt with the learned potential PET-MAD, which also gave the vibrations, and relaxed with its cell in r²SCAN (our DFT code). The gap with vibrations is from one snapshot, so its difference from the gap at rest is noisy. A gap is at Γ. It passes over one filled level for every 20 anions, and up to as many empty ones that are spread over fewer than ten atoms. The optical permittivity is from r²SCAN in VASP.", "check_against_measurements": {"summary": "Barriers for holes were compared with 18 photoemission values from three groups, mostly of simple oxides on GaN. A change of insulator within one group's values was 0.63 eV off, against 1.03 eV for predicting no change, but among the metal oxides alone it was hardly better than predicting no change. Barriers for electrons failed the same check (1.6 eV off, no better than no change), and oxynitrides, the interface's own dipole and the other properties are unchecked.", "properties": {"barrier for holes": {"bar": "missed, with an error in a change of 0.63 eV, where 0.5 was allowed and predicting no change gives 1.03", "least_change_taken_as_resolved": "0.65 eV"}}, "failed": {"barrier for electrons": "an error in a change of 1.63 eV, against a bar of 0.50 and 1.60 for predicting no change"}}, "known_limit": "Against 12 measured cases on GaN and SiC, ten of this method's conduction edges were within about 0.8 eV, as often high as low. MgO's was about 3 eV too low, and that of an oxide of Al and Ti 1.5 eV too high. So a change in the barrier for electrons between insulators was no better than predicting none. Where our DFT code holds a lanthanide's 4f shell in the core, it uses pslibrary's PAW files with an added f projector. That projector was set by agreement with VASP, so a repeat in VASP isn't wholly independent.", "caveats": ["The learned potential treated Tb as Y. DFT has Tb with its 4f shell in the core, so the edges leave out any 4f levels.", "By our own rule, a cell is partly crystallised if its cations' strongest Bragg peak is over half a perfect crystal's. Glassy ones have 0.15 to 0.4 of it, and some lie between.", "The hybrid's gaps of these glasses can miss those of real films by about 2 eV either way. Silica's is 9.9 eV against a measured 8.9 (Afanas'ev and Stesmans, 2000), and MgO's barriers on GaN are 2.3 eV for holes and 0.1 for electrons, against a measured 1.2 and 2.8 (Supardan and colleagues, 2019)."], "quench_ps": 13.8, "partly_crystallised": false, "density_g_cm3": 6.591, "optical_permittivity_zz": 4.121, "gap_ev": {"r2scan": 4.207, "hse06": 5.264, "dielectric_dependent_pbe0": 5.957, "dielectric_dependent_pbe0_with_vibrations": 5.709}, "cations": {"Tb": {"anions_around": 6.833, "median_bond_angstrom": 2.328}, "Zr": {"anions_around": 6.0, "median_bond_angstrom": 2.104}}, "largest_force_left_ev_angstrom": 0.038, "structure_from_learned_potential": {"lattice_angstrom": [[11.148, 0.0, 0.0], [0.0, 11.148, 0.0], [0.0, 0.0, 11.148]], "sites_fractional": [["O", 0.7589, 0.0081, 0.8293], ["Tb", 0.2528, 0.1917, 0.3044], ["Tb", 0.1396, 0.9113, 0.0691], ["Tb", 0.6403, 0.5617, 0.2673], ["O", 0.4167, 0.4758, 0.7265], ["O", 0.0962, 0.1994, 0.4302], ["O", 0.7415, 0.713, 0.1791], ["Tb", 0.8632, 0.8235, 0.3035], ["Tb", 0.7929, 0.0872, 0.0237], ["Zr", 0.0874, 0.4584, 0.8275], ["O", 0.5102, 0.2205, 0.9022], ["O", 0.5892, 0.3146, 0.6858], ["Tb", 0.5166, 0.3309, 0.0873], ["Zr", 0.3818, 0.5197, 0.4044], ["O", 0.9133, 0.5256, 0.86], ["O", 0.9246, 0.5175, 0.1089], ["O", 0.7474, 0.1505, 0.6203], ["O", 0.8953, 0.325, 0.5114], ["Zr", 0.1768, 0.3076, 0.049], ["O", 0.2938, 0.3636, 0.3994], ["Zr", 0.6135, 0.8316, 0.1102], ["Tb", 0.8404, 0.6535, 0.7071], ["O", 0.9911, 0.5666, 0.5962], ["O", 0.5535, 0.9541, 0.985], ["O", 0.2412, 0.5674, 0.5422], ["Zr", 0.3934, 0.3092, 0.7868], ["O", 0.4956, 0.9335, 0.2157], ["Zr", 0.4182, 0.0512, 0.0782], ["O", 0.1641, 0.8375, 0.4259], ["Tb", 0.935, 0.2639, 0.3069], ["O", 0.4408, 0.475, 0.97], ["O", 0.6453, 0.5984, 0.7789], ["Zr", 0.5802, 0.5842, 0.9452], ["O", 0.2089, 0.5831, 0.8225], ["O", 0.3621, 0.2245, 0.6393], ["O", 0.9765, 0.6754, 0.3847], ["O", 0.5386, 0.1425, 0.4358], ["Tb", 0.8147, 0.9673, 0.5621], ["O", 0.9651, 0.0105, 0.9832], ["O", 0.2627, 0.6064, 0.3004], ["O", 0.3032, 0.0018, 0.948], ["O", 0.2935, 0.0477, 0.4252], ["Zr", 0.6435, 0.1614, 0.7746], ["O", 0.6803, 0.4686, 0.0399], ["O", 0.7394, 0.6597, 0.418], ["O", 0.0211, 0.3274, 0.9467], ["Tb", 0.3294, 0.853, 0.3202], ["O", 0.273, 0.0102, 0.1888], ["O", 0.078, 0.3491, 0.6919], ["Tb", 0.6079, 0.8639, 0.8043], ["O", 0.6942, 0.9085, 0.4047], ["O", 0.4813, 0.6425, 0.5784], ["Zr", 0.2818, 0.9019, 0.7936], ["O", 0.4643, 0.4643, 0.2275], ["O", 0.7665, 0.4201, 0.3332], ["O", 0.496, 0.6877, 0.3434], ["O", 0.6797, 0.7499, 0.9541], ["O", 0.0205, 0.4465, 0.3497], ["O", 0.9905, 0.7781, 0.1439], ["Tb", 0.9117, 0.2449, 0.6915], ["O", 0.7666, 0.1598, 0.3497], ["O", 0.8428, 0.2527, 0.1179], ["O", 0.8862, 0.7783, 0.8521], ["O", 0.7466, 0.9568, 0.1678], ["O", 0.7592, 0.4947, 0.5983], ["Zr", 0.5883, 0.7698, 0.4822], ["Zr", 0.0902, 0.7181, 0.5387], ["Zr", 0.5822, 0.4943, 0.637], ["Zr", 0.6324, 0.0566, 0.3027], ["O", 0.9405, 0.9658, 0.4183], ["Tb", 0.1277, 0.3877, 0.5067], ["Zr", 0.8713, 0.5196, 0.4484], ["O", 0.214, 0.7749, 0.6656], ["Tb", 0.0749, 0.5994, 0.2261], ["O", 0.7003, 0.8077, 0.6357], ["Tb", 0.1112, 0.017, 0.5121], ["O", 0.5494, 0.445, 0.4614], ["Tb", 0.3392, 0.5933, 0.1147], ["O", 0.9632, 0.8178, 0.628], ["O", 0.5285, 0.0278, 0.7124], ["Tb", 0.6857, 0.2872, 0.4785], ["O", 0.3411, 0.2318, 0.1095], ["O", 0.7847, 0.2511, 0.8679], ["O", 0.5739, 0.1515, 0.1503], ["O", 0.2503, 0.7683, 0.1331], ["O", 0.2391, 0.3294, 0.8748], ["O", 0.1785, 0.4768, 0.0901], ["Zr", 0.9593, 0.9337, 0.8194], ["O", 0.0963, 0.2255, 0.1846], ["O", 0.5124, 0.6785, 0.0895], ["O", 0.9765, 0.0581, 0.6767], ["Zr", 0.4156, 0.0666, 0.5594], ["Zr", 0.8564, 0.3872, 0.0042], ["Tb", 0.8669, 0.6859, 0.0224], ["O", 0.1222, 0.8712, 0.8704], ["O", 0.2614, 0.011, 0.6606], ["O", 0.4187, 0.7736, 0.8], ["O", 0.4567, 0.8909, 0.491], ["Zr", 0.3278, 0.6376, 0.6967]]}, "structure_after_r2scan": {"lattice_angstrom": [[11.143, 0.024, -0.082], [0.024, 11.034, -0.267], [-0.082, -0.267, 11.3]], "sites_fractional": [["O", 0.7552, 0.0175, 0.83], ["Tb", 0.2525, 0.1901, 0.306], ["Tb", 0.128, 0.9049, 0.0741], ["Tb", 0.6439, 0.5538, 0.2698], ["O", 0.4507, 0.5045, 0.7605], ["O", 0.0962, 0.1994, 0.4254], ["O", 0.7289, 0.7036, 0.1765], ["Tb", 0.8553, 0.8198, 0.3045], ["Tb", 0.7615, 0.0728, 0.0337], ["Zr", 0.1005, 0.4568, 0.8463], ["O", 0.5245, 0.2284, 0.8965], ["O", 0.5957, 0.3246, 0.6783], ["Tb", 0.5298, 0.3265, 0.0871], ["Zr", 0.3846, 0.5198, 0.4061], ["O", 0.9287, 0.533, 0.861], ["O", 0.9218, 0.5145, 0.1055], ["O", 0.7554, 0.1534, 0.6155], ["O", 0.9042, 0.3276, 0.5077], ["Zr", 0.1756, 0.2911, 0.0449], ["O", 0.2977, 0.3629, 0.4045], ["Zr", 0.6029, 0.8193, 0.1101], ["Tb", 0.8506, 0.6522, 0.7079], ["O", 0.9969, 0.5667, 0.5844], ["O", 0.5631, 0.9569, 0.9932], ["O", 0.2444, 0.569, 0.5437], ["Zr", 0.4029, 0.3279, 0.8034], ["O", 0.4906, 0.9293, 0.219], ["Zr", 0.4161, 0.0454, 0.0874], ["O", 0.1673, 0.8388, 0.4349], ["Tb", 0.9337, 0.2634, 0.3005], ["O", 0.4352, 0.4545, 0.9743], ["O", 0.6601, 0.6077, 0.7742], ["Zr", 0.5634, 0.5785, 0.9241], ["O", 0.2261, 0.5763, 0.8231], ["O", 0.3713, 0.2376, 0.6523], ["O", 0.9788, 0.6774, 0.3817], ["O", 0.5402, 0.1429, 0.4421], ["Tb", 0.8176, 0.9627, 0.5696], ["O", 0.9481, 0.0088, 0.9968], ["O", 0.2637, 0.599, 0.3026], ["O", 0.3065, 0.9997, 0.9533], ["O", 0.2945, 0.0506, 0.4292], ["Zr", 0.65, 0.1704, 0.7639], ["O", 0.6775, 0.4742, 0.0187], ["O", 0.743, 0.6614, 0.4133], ["O", 0.0197, 0.3148, 0.9416], ["Tb", 0.3268, 0.852, 0.3244], ["O", 0.2684, 0.0023, 0.1919], ["O", 0.0853, 0.3625, 0.6972], ["Tb", 0.6137, 0.8628, 0.8057], ["O", 0.6915, 0.9082, 0.41], ["O", 0.4758, 0.6383, 0.5706], ["Zr", 0.2773, 0.9097, 0.7941], ["O", 0.4668, 0.4615, 0.2257], ["O", 0.7725, 0.4141, 0.3289], ["O", 0.4976, 0.6893, 0.3368], ["O", 0.6701, 0.7429, 0.9562], ["O", 0.0238, 0.4459, 0.3451], ["O", 0.9781, 0.7775, 0.1435], ["Tb", 0.9193, 0.2537, 0.6922], ["O", 0.7662, 0.1576, 0.3424], ["O", 0.8199, 0.2533, 0.1074], ["O", 0.8711, 0.7894, 0.8556], ["O", 0.7395, 0.9459, 0.1757], ["O", 0.764, 0.4981, 0.5891], ["Zr", 0.5864, 0.7723, 0.482], ["Zr", 0.0897, 0.7209, 0.539], ["Zr", 0.5905, 0.5009, 0.633], ["Zr", 0.6288, 0.0515, 0.3087], ["O", 0.9405, 0.9611, 0.4263], ["Tb", 0.1255, 0.3926, 0.5089], ["Zr", 0.877, 0.5231, 0.4417], ["O", 0.2085, 0.7743, 0.6748], ["Tb", 0.0748, 0.6042, 0.2195], ["O", 0.699, 0.8054, 0.6323], ["Tb", 0.1123, 0.0235, 0.516], ["O", 0.5563, 0.4468, 0.4549], ["Tb", 0.3373, 0.5798, 0.1181], ["O", 0.961, 0.815, 0.6328], ["O", 0.537, 0.0301, 0.7054], ["Tb", 0.694, 0.29, 0.4778], ["O", 0.3448, 0.2264, 0.1109], ["O", 0.7892, 0.271, 0.8475], ["O", 0.5736, 0.1448, 0.1562], ["O", 0.2251, 0.7506, 0.1405], ["O", 0.2437, 0.3149, 0.8772], ["O", 0.173, 0.4679, 0.0731], ["Zr", 0.9517, 0.9434, 0.8297], ["O", 0.0954, 0.218, 0.1794], ["O", 0.4844, 0.685, 0.0568], ["O", 0.9789, 0.0614, 0.6863], ["Zr", 0.4173, 0.075, 0.5659], ["Zr", 0.8534, 0.3797, 0.9965], ["Tb", 0.8558, 0.6796, 0.017], ["O", 0.1169, 0.8819, 0.8739], ["O", 0.2653, 0.0168, 0.6633], ["O", 0.4189, 0.7855, 0.7926], ["O", 0.4545, 0.8918, 0.4925], ["Zr", 0.33, 0.6413, 0.6961]]}, "run_times": ["r²SCAN and HSE06 on the channel's crystal in our DFT code (4 atoms): 11 s on 16 vCPUs (Intel Xeon).", "melt, quench and vibrations of the glass with PET-MAD, 6 runs (99 atoms): 1,735 to 2,112 s each on 4 vCPUs (AMD EPYC).", "r²SCAN relaxation of the glass in our DFT code, 6 runs (99 atoms): 148 to 785 s each on 16 vCPUs (AMD EPYC).", "levels of the glass in our DFT code, once with HSE06 and twice with dielectric-dependent PBE0, 6 runs (99 atoms): 229 to 512 s each on 16 vCPUs (AMD EPYC, Intel Xeon).", "melt and quench of the insulator on the channel with PET-MAD, 10 runs (276 atoms): 884 to 5,832 s each on 16 vCPUs (AMD EPYC, Intel Xeon).", "r²SCAN relaxation of the stack in our DFT code, 10 runs (366 atoms): 311 to 855 s each on 16 vCPUs (AMD EPYC, Intel Xeon)."]}